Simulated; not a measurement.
{"formula": "Hf2TiAgN", "space_group": "P4/mmm", "property": "plasma frequency and Fermi velocity", "method": {"name": "r²SCAN", "program": "The DFT code and BoltzTraP2 26.3.1", "known_error": "In our tests on 28 metals, its plasma frequencies missed the measured ones by 13% in the median and were mostly too high, most of all in the magnets Fe and FeSn, at 1.7 and 2.6 times the measured."}, "notes": ["BoltzTraP2 interpolated the bands from 544 irreducible k-points. The sums over the Fermi surface are at 300 K, without spin–orbit coupling, averaged over magnetic domains. The plasma frequency is Drude's, unscreened. All electrons are taken to have one mean free path λ, which isn't calculated. Correlations that make electrons heavier are left out.", "These are the figures of the magnetic order that is given, and can change much with that order.", "The remaining notes are on the crystal's structure and ground state.", "r²SCAN can give a metal moments that are too large, or that the real one lacks, and can choose the wrong order."], "values": {"plasma_frequency_eV": 3.19, "rms_fermi_velocity_1e5_m_per_s": 4.11, "resistivity_times_mean_free_path_1e-16_ohm_m2": 21.4, "lowest_plasma_frequency_eV": 2.75, "highest_plasma_frequency_eV": 3.39, "resistivity_times_mean_free_path_along_best_axis_1e-16_ohm_m2": 19.7, "resistivity_times_mean_free_path_along_worst_axis_1e-16_ohm_m2": 25.8}, "structure": {"cell": {"a": 4.427, "c": 4.109}, "sites": [["Hf", "2e", 0, 0.5, 0.5], ["Ti", "1a", 0, 0, 0], ["Ag", "1c", 0.5, 0.5, 0], ["N", "1b", 0, 0, 0.5]], "relaxed_in": "r²SCAN", "starting_structure": "a calculated one from the Alexandria database"}, "ground_state": {"method": "r²SCAN", "program": "dft", "energy_above_hull_meV_per_atom": 75, "magnetic_order": "antiferromagnetic"}, "notes_on_the_results": {"notes": ["The plasma frequency is 3.39 eV in the ab plane and 2.75 along c, with a root mean square of 3.19. On their own k-mesh, these sums have 0.37 states per eV and atom at the Fermi level.", "The resistivity times λ is 19.7 × 10⁻¹⁶ Ω m² in the ab plane and 25.8 along c, with a harmonic mean of 21.4."]}, "run_times": {"this_property": ["r²SCAN single point with band energies, 5 runs (10 atoms, 512 k-points, spin-polarised): from 34 s (bands at 92 k-points) to 84 s (bands at 320 k-points) on 16 vCPUs (Intel Xeon), summing to 4.9 min.", "BoltzTraP2, band interpolation and Boltzmann transport, 3 runs (10 atoms): from 5 s (14 bands, 92 irreducible k-points) to 9 s (16 bands, 544 irreducible k-points) on 4 vCPUs (AMD EPYC), summing to 19 s.", "Together these used 80 vCPU-minutes."]}}